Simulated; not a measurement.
{"formula": "CaMg3Ni8", "space_group": "R3m", "property": "magnetic ground state among collinear orders", "method": {"name": "r²SCAN", "program": "dft", "known_error": "On metals of V to Ni other than oxides and halides in our tests, it told rightly whether a magnet has a net moment or is an antiferromagnet in 82 of 96, made strong magnets' net moments 14% too large on average, and gave moments to 13 of 22 that have no magnetic order. Its competing phases and elements may have used any of our builds. Put on one zero, their energies agreed within 0.13 meV per atom in nine of ten, but about one magnetic run in fifty ended in another state."}, "notes": ["The moments are spins alone, and a site's is that within a sphere whose radius is about 0.4 of its atom's shortest bond.", "A label such as Ni1 counts that element's sites, in the structure's order.", "Moments that are too large can reverse the polarisation's sign, as they do in iron.", "In our tests r²SCAN made most magnetic metals' net moments too large, a few by over half. A weak moment can be several times too large, and even a large one may not be real."], "caution": "Some of these results are doubtful; see the notes after them.", "structure": {"cell": {"a": 4.837, "c": 23.794}, "sites": [["Ca", "3a", 0, 0, 0], ["Mg", "3a", 0, 0, 0.1274], ["Mg", "3a", 0, 0, 0.499], ["Mg", "3a", 0, 0, 0.6204], ["Ni", "3a", 0, 0, 0.3118], ["Ni", "3a", 0, 0, 0.8124], ["Ni", "9b", 0.1657, 0.8343, 0.398], ["Ni", "9b", 0.1685, 0.8315, 0.8936]], "relaxed_in": "r²SCAN", "starting_structure": "a calculated one, made by putting other elements into a structure from the Materials Project or the Crystallography Open Database and relaxing it with the learned potential PET-OMat"}, "values": {"magnetic_order": "ferromagnetic", "kind_of_order_is_decided_in_this_method": false, "net_moment_μB_per_formula_unit": 2.47, "magnetisation_T": 0.18, "site_moments_μB": {"Ni1": 0.32, "Ni2": 0.38, "Ni3": 0.37, "Ni4": 0.34}, "spin_polarisation_at_fermi_level_percent": -41, "list_of_orders": [{"order": "parallel spins", "energy_meV_per_magnetic_atom": 0}, {"order": "no moments", "energy_meV_per_magnetic_atom": 3.9}]}, "ground_state": {"method": "r²SCAN", "program": "dft", "energy_above_hull_meV_per_atom": 11}, "notes_on_the_results": {"notes": ["By their coarse meshes of k-points, the list's energies can be several meV off.", "The polarisation is averaged over about 0.1 eV, and is negative since it favours the minority spin.", "The magnetic order is undecided, since the lowest states are too close to rank with confidence. One of them has no moments, and the values are for another. DFT often gives a metal weak moments that the real one lacks, so this one's may not be real.", "This is the lowest state found from ten collinear starts. The list's distances and energies, per Ni, are from rougher runs with fewer k-points, on the structure relaxed from parallel spins. With the full k-points, and relaxed only where that promised a gain, the best other state lies 3.6 meV per Ni higher."]}}